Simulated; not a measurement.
{"series": "Core levels after adsorption of AlH3(NEtMe2) on the metals, nitrides and oxides that meet in selective deposition", "what_changes": "the surface", "about": "These values are gathered from the members' own records, and the series may have further members that aren't given here. A pair of members is compared in the methods that have both. The methods disagree on it if two put it in opposite orders, each by more than any stated margin, and it's otherwise too close to tell if one is within that margin. Signs are counted likewise. A percentage is null where the mean size is within the margin. Agreement between methods doesn't show that they're right.", "quantities": [{"quantity": "shift from free AlH3(NEtMe2)'s Al bonded to 3 H and N, in eV", "methods_and_checks": ["Plane-wave PAW DFT in VASP 6.6.1, as the difference of total energies with and without a core hole, corrected on a surface for the hole's periodic images. Each functional takes the same structure, which r²SCAN+rVV10 in our DFT code relaxed, mostly from a learned potential's proposal. Each element's binding energies are tied to one measured line, so the functionals' agreement on their size shows little, and it's their changes between members that test them. The runs have a frozen core, and on our test molecules r²SCAN's 2p shifts of Al, Si, P and S were on average 6 to 7% larger than all-electron PySCF's, by up to 0.6 eV, and some metals' were off by as large a share or more. A small shift whose initial- and final-state parts nearly cancel can be off by a larger one. A member with unlike atoms of an element gives the sort that its note names. Unless the quantity names an element, that atom can be of another element from one member to the next, as the one that binds comes first. Outside metals each face has its own zero, its vacuum level, so a change of binding energy between faces includes that of their potentials, and spectra wouldn't show it as it stands. Members can differ in their site and coverage, and their own records have the known errors."], "members": [{"member": "bare Cu(111)", "note": "2p3/2 of Al in AlH3(NEtMe2), bonded to 3 H and N, and to 3 Cu of the surface; counted from free AlH3(NEtMe2)'s Al bonded to 3 H and N; its sort is unchecked against measurements", "r²SCAN": -0.25, "RPBE": -0.45, "PBEsol": -0.23}, {"member": "hydroxylated α-Al₂O₃(0001), with 15.3 bridging OH per nm²", "note": "2p3/2 of Al in AlH3(NEtMe2), bonded to 3 H and N, and to O of the surface; counted from free AlH3(NEtMe2)'s Al bonded to 3 H and N; its sort is unchecked against measurements", "r²SCAN": -1.05, "HSE06": -1.05, "PBEsol": -1.09}, {"member": "α-cristobalite SiO₂(101) with 4.9 single silanols per nm²", "note": "2p3/2 of Al in AlH3(NEtMe2), bonded to 3 H and N, and to O of the surface; counted from free AlH3(NEtMe2)'s Al bonded to 3 H and N; its sort is unchecked against measurements", "r²SCAN": 0.13, "HSE06": 0.15, "PBEsol": 0.07}], "agreement": {"margin": 0.1, "all methods": {"on_each_member's_sign": {"agree": 2, "disagree": 0, "too_close_to_tell": 1}, "on_each_pair's_order": {"agree": 3, "disagree": 0}}, "PBEsol against r²SCAN": {"on_each_member's_sign": {"agree": 2, "disagree": 0, "too_close_to_tell": 1}, "on_each_pair's_order": {"agree": 3, "disagree": 0}, "mean_difference": -0.0267, "mean_absolute_difference_as_percent_of_the_mean_size": 8.4, "mean_absolute_difference_in_changes_between_members_as_percent_of_their_mean_size": 6.8}, "HSE06 against r²SCAN": {"on_each_member's_sign": {"agree": 2, "disagree": 0}, "on_each_pair's_order": {"agree": 1, "disagree": 0}, "mean_difference": 0.01, "mean_absolute_difference_as_percent_of_the_mean_size": 1.7, "mean_absolute_difference_in_changes_between_members_as_percent_of_their_mean_size": 1.7}}}, {"quantity": "shift from free AlH3(NEtMe2)'s N bonded to 3 C and Al, in eV", "methods_and_checks": ["Plane-wave PAW DFT in VASP 6.6.1, as the difference of total energies with and without a core hole, corrected on a surface for the hole's periodic images. Each functional takes the same structure, which r²SCAN+rVV10 in our DFT code relaxed, mostly from a learned potential's proposal. Each element's binding energies are tied to one measured line, so the functionals' agreement on their size shows little, and it's their changes between members that test them. The runs have a frozen core, and on our test molecules r²SCAN's 2p shifts of Al, Si, P and S were on average 6 to 7% larger than all-electron PySCF's, by up to 0.6 eV, and some metals' were off by as large a share or more. A small shift whose initial- and final-state parts nearly cancel can be off by a larger one. A member with unlike atoms of an element gives the sort that its note names. Unless the quantity names an element, that atom can be of another element from one member to the next, as the one that binds comes first. Outside metals each face has its own zero, its vacuum level, so a change of binding energy between faces includes that of their potentials, and spectra wouldn't show it as it stands. Members can differ in their site and coverage, and their own records have the known errors."], "members": [{"member": "bare Cu(111)", "note": "1s of N in AlH3(NEtMe2), bonded to 3 C and Al; counted from free AlH3(NEtMe2)'s N bonded to 3 C and Al; its own record has a doubt; its sort is unchecked against measurements. With a hole in every cell the work function is under 2 eV, so the species probably draws too many electrons.", "r²SCAN": -0.24, "RPBE": -0.36, "PBEsol": -0.27}, {"member": "hydroxylated α-Al₂O₃(0001), with 15.3 bridging OH per nm²", "note": "1s of N in AlH3(NEtMe2), bonded to 3 C and Al; counted from free AlH3(NEtMe2)'s N bonded to 3 C and Al; its sort is unchecked against measurements", "r²SCAN": -1.61, "HSE06": -1.64, "PBEsol": -1.61}, {"member": "α-cristobalite SiO₂(101) with 4.9 single silanols per nm²", "note": "1s of N in AlH3(NEtMe2), bonded to 3 C and Al; counted from free AlH3(NEtMe2)'s N bonded to 3 C and Al; its sort is unchecked against measurements", "r²SCAN": -0.5, "HSE06": -0.51, "PBEsol": -0.52}], "agreement": {"margin": 0.1, "all methods": {"on_each_member's_sign": {"agree": 3, "disagree": 0}, "on_each_pair's_order": {"agree": 3, "disagree": 0}}, "PBEsol against r²SCAN": {"on_each_member's_sign": {"agree": 3, "disagree": 0}, "on_each_pair's_order": {"agree": 3, "disagree": 0}, "mean_difference": -0.0167, "mean_absolute_difference_as_percent_of_the_mean_size": 2.1, "mean_absolute_difference_in_changes_between_members_as_percent_of_their_mean_size": 2.2}, "HSE06 against r²SCAN": {"on_each_member's_sign": {"agree": 2, "disagree": 0}, "on_each_pair's_order": {"agree": 1, "disagree": 0}, "mean_difference": -0.02, "mean_absolute_difference_as_percent_of_the_mean_size": 1.9, "mean_absolute_difference_in_changes_between_members_as_percent_of_their_mean_size": 1.8}}}, {"quantity": "shift from free AlH3(NEtMe2)'s C bonded to 2 H, N and C, in eV", "methods_and_checks": ["Plane-wave PAW DFT in VASP 6.6.1, as the difference of total energies with and without a core hole, corrected on a surface for the hole's periodic images. Each functional takes the same structure, which r²SCAN+rVV10 in our DFT code relaxed, mostly from a learned potential's proposal. Each element's binding energies are tied to one measured line, so the functionals' agreement on their size shows little, and it's their changes between members that test them. The runs have a frozen core, and on our test molecules r²SCAN's 2p shifts of Al, Si, P and S were on average 6 to 7% larger than all-electron PySCF's, by up to 0.6 eV, and some metals' were off by as large a share or more. A small shift whose initial- and final-state parts nearly cancel can be off by a larger one. A member with unlike atoms of an element gives the sort that its note names. Unless the quantity names an element, that atom can be of another element from one member to the next, as the one that binds comes first. Outside metals each face has its own zero, its vacuum level, so a change of binding energy between faces includes that of their potentials, and spectra wouldn't show it as it stands. Members can differ in their site and coverage, and their own records have the known errors."], "members": [{"member": "bare Cu(111)", "note": "1s of C in AlH3(NEtMe2), bonded to 2 H, N and C; counted from free AlH3(NEtMe2)'s C bonded to 2 H, N and C; its own record has a doubt; its sort is unchecked against measurements. With a hole in every cell the work function is under 2 eV, so the species probably draws too many electrons.", "r²SCAN": -0.93, "RPBE": -1.09, "PBEsol": -0.97}, {"member": "hydroxylated α-Al₂O₃(0001), with 15.3 bridging OH per nm²", "note": "1s of C in AlH3(NEtMe2), bonded to 2 H, N and C; counted from free AlH3(NEtMe2)'s C bonded to 2 H, N and C; its sort is unchecked against measurements", "r²SCAN": -1.18, "HSE06": -1.18, "PBEsol": -1.18}, {"member": "α-cristobalite SiO₂(101) with 4.9 single silanols per nm²", "note": "1s of C in AlH3(NEtMe2), bonded to 2 H, N and C; counted from free AlH3(NEtMe2)'s C bonded to 2 H, N and C; its sort is unchecked against measurements", "r²SCAN": -0.42, "HSE06": -0.42, "PBEsol": -0.45}], "agreement": {"margin": 0.1, "all methods": {"on_each_member's_sign": {"agree": 3, "disagree": 0}, "on_each_pair's_order": {"agree": 3, "disagree": 0}}, "PBEsol against r²SCAN": {"on_each_member's_sign": {"agree": 3, "disagree": 0}, "on_each_pair's_order": {"agree": 3, "disagree": 0}, "mean_difference": -0.0233, "mean_absolute_difference_as_percent_of_the_mean_size": 2.8, "mean_absolute_difference_in_changes_between_members_as_percent_of_their_mean_size": 5.3}, "HSE06 against r²SCAN": {"on_each_member's_sign": {"agree": 2, "disagree": 0}, "on_each_pair's_order": {"agree": 1, "disagree": 0}, "mean_difference": 0.0, "mean_absolute_difference_as_percent_of_the_mean_size": 0.0, "mean_absolute_difference_in_changes_between_members_as_percent_of_their_mean_size": 0.0}}}, {"quantity": "shift from free AlH3(NEtMe2)'s C bonded to 3 H and N, in eV", "methods_and_checks": ["Plane-wave PAW DFT in VASP 6.6.1, as the difference of total energies with and without a core hole, corrected on a surface for the hole's periodic images. Each functional takes the same structure, which r²SCAN+rVV10 in our DFT code relaxed, mostly from a learned potential's proposal. Each element's binding energies are tied to one measured line, so the functionals' agreement on their size shows little, and it's their changes between members that test them. The runs have a frozen core, and on our test molecules r²SCAN's 2p shifts of Al, Si, P and S were on average 6 to 7% larger than all-electron PySCF's, by up to 0.6 eV, and some metals' were off by as large a share or more. A small shift whose initial- and final-state parts nearly cancel can be off by a larger one. A member with unlike atoms of an element gives the sort that its note names. Unless the quantity names an element, that atom can be of another element from one member to the next, as the one that binds comes first. Outside metals each face has its own zero, its vacuum level, so a change of binding energy between faces includes that of their potentials, and spectra wouldn't show it as it stands. Members can differ in their site and coverage, and their own records have the known errors."], "members": [{"member": "bare Cu(111)", "note": "1s of C in AlH3(NEtMe2), bonded to 3 H and N; counted from free AlH3(NEtMe2)'s C bonded to 3 H and N; its own record has a doubt; its sort is unchecked against measurements. With a hole in every cell the work function is under 2 eV, so the species probably draws too many electrons.", "r²SCAN": 0.01, "RPBE": -0.26, "PBEsol": -0.07}, {"member": "hydroxylated α-Al₂O₃(0001), with 15.3 bridging OH per nm²", "note": "1s of C in AlH3(NEtMe2), bonded to 3 H and N; counted from free AlH3(NEtMe2)'s C bonded to 3 H and N; its sort is unchecked against measurements", "r²SCAN": -1.24, "HSE06": -1.24, "PBEsol": -1.24}, {"member": "α-cristobalite SiO₂(101) with 4.9 single silanols per nm²", "note": "1s of C in AlH3(NEtMe2), bonded to 3 H and N; counted from free AlH3(NEtMe2)'s C bonded to 3 H and N; its sort is unchecked against measurements", "r²SCAN": -0.32, "HSE06": -0.32, "PBEsol": -0.35}], "agreement": {"margin": 0.1, "all methods": {"on_each_member's_sign": {"agree": 2, "disagree": 0, "too_close_to_tell": 1}, "on_each_pair's_order": {"agree": 3, "disagree": 0}}, "PBEsol against r²SCAN": {"on_each_member's_sign": {"agree": 2, "disagree": 0, "too_close_to_tell": 1}, "on_each_pair's_order": {"agree": 3, "disagree": 0}, "mean_difference": -0.0367, "mean_absolute_difference_as_percent_of_the_mean_size": 7.0, "mean_absolute_difference_in_changes_between_members_as_percent_of_their_mean_size": 6.4}, "HSE06 against r²SCAN": {"on_each_member's_sign": {"agree": 2, "disagree": 0}, "on_each_pair's_order": {"agree": 1, "disagree": 0}, "mean_difference": 0.0, "mean_absolute_difference_as_percent_of_the_mean_size": 0.0, "mean_absolute_difference_in_changes_between_members_as_percent_of_their_mean_size": 0.0}}}, {"quantity": "shift from free AlH3(NEtMe2)'s C bonded to 3 H and C, in eV", "methods_and_checks": ["Plane-wave PAW DFT in VASP 6.6.1, as the difference of total energies with and without a core hole, corrected on a surface for the hole's periodic images. Each functional takes the same structure, which r²SCAN+rVV10 in our DFT code relaxed, mostly from a learned potential's proposal. Each element's binding energies are tied to one measured line, so the functionals' agreement on their size shows little, and it's their changes between members that test them. The runs have a frozen core, and on our test molecules r²SCAN's 2p shifts of Al, Si, P and S were on average 6 to 7% larger than all-electron PySCF's, by up to 0.6 eV, and some metals' were off by as large a share or more. A small shift whose initial- and final-state parts nearly cancel can be off by a larger one. A member with unlike atoms of an element gives the sort that its note names. Unless the quantity names an element, that atom can be of another element from one member to the next, as the one that binds comes first. Outside metals each face has its own zero, its vacuum level, so a change of binding energy between faces includes that of their potentials, and spectra wouldn't show it as it stands. Members can differ in their site and coverage, and their own records have the known errors."], "members": [{"member": "bare Cu(111)", "note": "1s of C in AlH3(NEtMe2), bonded to 3 H and C; counted from free AlH3(NEtMe2)'s C bonded to 3 H and C; its own record has a doubt; its sort is unchecked against measurements. With a hole in every cell the work function is under 2 eV, so the species probably draws too many electrons.", "r²SCAN": -0.07, "RPBE": -0.32, "PBEsol": -0.14}, {"member": "hydroxylated α-Al₂O₃(0001), with 15.3 bridging OH per nm²", "note": "1s of C in AlH3(NEtMe2), bonded to 3 H and C; counted from free AlH3(NEtMe2)'s C bonded to 3 H and C; its sort is unchecked against measurements", "r²SCAN": -1.04, "HSE06": -1.04, "PBEsol": -1.06}, {"member": "α-cristobalite SiO₂(101) with 4.9 single silanols per nm²", "note": "1s of C in AlH3(NEtMe2), bonded to 3 H and C; counted from free AlH3(NEtMe2)'s C bonded to 3 H and C; its sort is unchecked against measurements", "r²SCAN": -0.61, "HSE06": -0.61, "PBEsol": -0.65}], "agreement": {"margin": 0.1, "all methods": {"on_each_member's_sign": {"agree": 2, "disagree": 0, "too_close_to_tell": 1}, "on_each_pair's_order": {"agree": 3, "disagree": 0}}, "PBEsol against r²SCAN": {"on_each_member's_sign": {"agree": 2, "disagree": 0, "too_close_to_tell": 1}, "on_each_pair's_order": {"agree": 3, "disagree": 0}, "mean_difference": -0.0433, "mean_absolute_difference_as_percent_of_the_mean_size": 7.6, "mean_absolute_difference_in_changes_between_members_as_percent_of_their_mean_size": 5.2}, "HSE06 against r²SCAN": {"on_each_member's_sign": {"agree": 2, "disagree": 0}, "on_each_pair's_order": {"agree": 1, "disagree": 0}, "mean_difference": 0.0, "mean_absolute_difference_as_percent_of_the_mean_size": 0.0, "mean_absolute_difference_in_changes_between_members_as_percent_of_their_mean_size": 0.0}}}, {"quantity": "shift from the substrate's own line, of a surface atom that the species has changed, in eV", "methods_and_checks": ["Plane-wave PAW DFT in VASP 6.6.1, as the difference of total energies with and without a core hole, corrected on a surface for the hole's periodic images. Each functional takes the same structure, which r²SCAN+rVV10 in our DFT code relaxed, mostly from a learned potential's proposal. Each element's binding energies are tied to one measured line, so the functionals' agreement on their size shows little, and it's their changes between members that test them. The runs have a frozen core, and on our test molecules r²SCAN's 2p shifts of Al, Si, P and S were on average 6 to 7% larger than all-electron PySCF's, by up to 0.6 eV, and some metals' were off by as large a share or more. A small shift whose initial- and final-state parts nearly cancel can be off by a larger one. A member with unlike atoms of an element gives the sort that its note names. Unless the quantity names an element, that atom can be of another element from one member to the next, as the one that binds comes first. Outside metals each face has its own zero, its vacuum level, so a change of binding energy between faces includes that of their potentials, and spectra wouldn't show it as it stands. Members can differ in their site and coverage, and their own records have the known errors."], "members": [{"member": "bare Cu(111)", "note": "2p3/2 of surface Cu bonded to H and 9 Cu, and to Al of the species; its sort is unchecked against measurements", "r²SCAN": 0.45, "RPBE": 0.44, "PBEsol": 0.45}, {"member": "hydroxylated α-Al₂O₃(0001), with 15.3 bridging OH per nm²", "note": "1s of surface O bonded to H and 2 Al, and to Al of the species; its sort is unchecked against measurements", "r²SCAN": 1.94, "HSE06": 1.93, "PBEsol": 1.79}, {"member": "α-cristobalite SiO₂(101) with 4.9 single silanols per nm²", "note": "1s of surface O bonded to H and Si, and to Al of the species; its sort is unchecked against measurements", "r²SCAN": 0.94, "HSE06": 0.93, "PBEsol": 0.88}], "agreement": {"margin": 0.1, "all methods": {"on_each_member's_sign": {"agree": 3, "disagree": 0}, "on_each_pair's_order": {"agree": 3, "disagree": 0}}, "PBEsol against r²SCAN": {"on_each_member's_sign": {"agree": 3, "disagree": 0}, "on_each_pair's_order": {"agree": 3, "disagree": 0}, "mean_difference": -0.07, "mean_absolute_difference_as_percent_of_the_mean_size": 6.3, "mean_absolute_difference_in_changes_between_members_as_percent_of_their_mean_size": 10.1}, "HSE06 against r²SCAN": {"on_each_member's_sign": {"agree": 2, "disagree": 0}, "on_each_pair's_order": {"agree": 1, "disagree": 0}, "mean_difference": -0.01, "mean_absolute_difference_as_percent_of_the_mean_size": 0.7, "mean_absolute_difference_in_changes_between_members_as_percent_of_their_mean_size": 0.0}}}, {"quantity": "Al 2p3/2 binding energy from the clean face's vacuum level, in eV", "methods_and_checks": ["Plane-wave PAW DFT in VASP 6.6.1, as the difference of total energies with and without a core hole, corrected on a surface for the hole's periodic images. Each functional takes the same structure, which r²SCAN+rVV10 in our DFT code relaxed, mostly from a learned potential's proposal. Each element's binding energies are tied to one measured line, so the functionals' agreement on their size shows little, and it's their changes between members that test them. The runs have a frozen core, and on our test molecules r²SCAN's 2p shifts of Al, Si, P and S were on average 6 to 7% larger than all-electron PySCF's, by up to 0.6 eV, and some metals' were off by as large a share or more. A small shift whose initial- and final-state parts nearly cancel can be off by a larger one. A member with unlike atoms of an element gives the sort that its note names. Unless the quantity names an element, that atom can be of another element from one member to the next, as the one that binds comes first. Outside metals each face has its own zero, its vacuum level, so a change of binding energy between faces includes that of their potentials, and spectra wouldn't show it as it stands. Members can differ in their site and coverage, and their own records have the known errors."], "members": [{"member": "hydroxylated α-Al₂O₃(0001), with 15.3 bridging OH per nm²", "note": "2p3/2 of Al in AlH3(NEtMe2), bonded to 3 H and N, and to O of the surface; its sort is unchecked against measurements", "r²SCAN": 77.36, "HSE06": 77.31, "PBEsol": 77.26}, {"member": "α-cristobalite SiO₂(101) with 4.9 single silanols per nm²", "note": "2p3/2 of Al in AlH3(NEtMe2), bonded to 3 H and N, and to O of the surface; its sort is unchecked against measurements", "r²SCAN": 78.55, "HSE06": 78.5, "PBEsol": 78.43}], "agreement": {"margin": 0.1, "all methods": {"on_each_member's_sign": {"agree": 2, "disagree": 0}, "on_each_pair's_order": {"agree": 1, "disagree": 0}}, "HSE06 against r²SCAN": {"on_each_member's_sign": {"agree": 2, "disagree": 0}, "on_each_pair's_order": {"agree": 1, "disagree": 0}, "mean_difference": -0.05, "mean_absolute_difference_as_percent_of_the_mean_size": 0.1, "mean_absolute_difference_in_changes_between_members_as_percent_of_their_mean_size": 0.0}, "PBEsol against r²SCAN": {"on_each_member's_sign": {"agree": 2, "disagree": 0}, "on_each_pair's_order": {"agree": 1, "disagree": 0}, "mean_difference": -0.11, "mean_absolute_difference_as_percent_of_the_mean_size": 0.1, "mean_absolute_difference_in_changes_between_members_as_percent_of_their_mean_size": 1.7}}}, {"quantity": "N 1s binding energy from the clean face's vacuum level, in eV", "methods_and_checks": ["Plane-wave PAW DFT in VASP 6.6.1, as the difference of total energies with and without a core hole, corrected on a surface for the hole's periodic images. Each functional takes the same structure, which r²SCAN+rVV10 in our DFT code relaxed, mostly from a learned potential's proposal. Each element's binding energies are tied to one measured line, so the functionals' agreement on their size shows little, and it's their changes between members that test them. The runs have a frozen core, and on our test molecules r²SCAN's 2p shifts of Al, Si, P and S were on average 6 to 7% larger than all-electron PySCF's, by up to 0.6 eV, and some metals' were off by as large a share or more. A small shift whose initial- and final-state parts nearly cancel can be off by a larger one. A member with unlike atoms of an element gives the sort that its note names. Unless the quantity names an element, that atom can be of another element from one member to the next, as the one that binds comes first. Outside metals each face has its own zero, its vacuum level, so a change of binding energy between faces includes that of their potentials, and spectra wouldn't show it as it stands. Members can differ in their site and coverage, and their own records have the known errors."], "members": [{"member": "hydroxylated α-Al₂O₃(0001), with 15.3 bridging OH per nm²", "note": "1s of N in AlH3(NEtMe2), bonded to 3 C and Al; its sort is unchecked against measurements", "r²SCAN": 404.71, "HSE06": 404.76, "PBEsol": 404.86}, {"member": "α-cristobalite SiO₂(101) with 4.9 single silanols per nm²", "note": "1s of N in AlH3(NEtMe2), bonded to 3 C and Al; its sort is unchecked against measurements", "r²SCAN": 405.83, "HSE06": 405.89, "PBEsol": 405.95}], "agreement": {"margin": 0.1, "all methods": {"on_each_member's_sign": {"agree": 2, "disagree": 0}, "on_each_pair's_order": {"agree": 1, "disagree": 0}}, "HSE06 against r²SCAN": {"on_each_member's_sign": {"agree": 2, "disagree": 0}, "on_each_pair's_order": {"agree": 1, "disagree": 0}, "mean_difference": 0.055, "mean_absolute_difference_as_percent_of_the_mean_size": 0.0, "mean_absolute_difference_in_changes_between_members_as_percent_of_their_mean_size": 0.9}, "PBEsol against r²SCAN": {"on_each_member's_sign": {"agree": 2, "disagree": 0}, "on_each_pair's_order": {"agree": 1, "disagree": 0}, "mean_difference": 0.135, "mean_absolute_difference_as_percent_of_the_mean_size": 0.0, "mean_absolute_difference_in_changes_between_members_as_percent_of_their_mean_size": 2.7}}}, {"quantity": "C 1s binding energy from the clean face's vacuum level, in eV", "methods_and_checks": ["Plane-wave PAW DFT in VASP 6.6.1, as the difference of total energies with and without a core hole, corrected on a surface for the hole's periodic images. Each functional takes the same structure, which r²SCAN+rVV10 in our DFT code relaxed, mostly from a learned potential's proposal. Each element's binding energies are tied to one measured line, so the functionals' agreement on their size shows little, and it's their changes between members that test them. The runs have a frozen core, and on our test molecules r²SCAN's 2p shifts of Al, Si, P and S were on average 6 to 7% larger than all-electron PySCF's, by up to 0.6 eV, and some metals' were off by as large a share or more. A small shift whose initial- and final-state parts nearly cancel can be off by a larger one. A member with unlike atoms of an element gives the sort that its note names. Unless the quantity names an element, that atom can be of another element from one member to the next, as the one that binds comes first. Outside metals each face has its own zero, its vacuum level, so a change of binding energy between faces includes that of their potentials, and spectra wouldn't show it as it stands. Members can differ in their site and coverage, and their own records have the known errors."], "members": [{"member": "hydroxylated α-Al₂O₃(0001), with 15.3 bridging OH per nm²", "note": "1s of C in AlH3(NEtMe2), bonded to 2 H, N and C; its sort is unchecked against measurements", "r²SCAN": 290.89, "HSE06": 290.92, "PBEsol": 290.9}, {"member": "α-cristobalite SiO₂(101) with 4.9 single silanols per nm²", "note": "1s of C in AlH3(NEtMe2), bonded to 2 H, N and C; its sort is unchecked against measurements", "r²SCAN": 291.64, "HSE06": 291.69, "PBEsol": 291.63}], "agreement": {"margin": 0.1, "all methods": {"on_each_member's_sign": {"agree": 2, "disagree": 0}, "on_each_pair's_order": {"agree": 1, "disagree": 0}}, "HSE06 against r²SCAN": {"on_each_member's_sign": {"agree": 2, "disagree": 0}, "on_each_pair's_order": {"agree": 1, "disagree": 0}, "mean_difference": 0.04, "mean_absolute_difference_as_percent_of_the_mean_size": 0.0, "mean_absolute_difference_in_changes_between_members_as_percent_of_their_mean_size": 2.7}, "PBEsol against r²SCAN": {"on_each_member's_sign": {"agree": 2, "disagree": 0}, "on_each_pair's_order": {"agree": 1, "disagree": 0}, "mean_difference": 0.0, "mean_absolute_difference_as_percent_of_the_mean_size": 0.0, "mean_absolute_difference_in_changes_between_members_as_percent_of_their_mean_size": 2.7}}}]}